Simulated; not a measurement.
{"formula": "SrRuIrGe2", "space_group": "I-4m2", "property": "Bader charges", "method": {"name": "r²SCAN, with Bader's analysis of the density", "program": "our DFT code", "known_error": "In our tests on over 100 crystals, our DFT code's and VASP's mean charges of an element differed by 0.01 e in the median, and by about 0.3 e at most, in perchlorates, where our DFT code's match a calculation with all the electrons."}, "notes": ["A Bader charge is not an oxidation state: in a salt it's usually smaller, and in an alloy it also counts how the atoms share the space.", "Our own script averages the atoms' charges, and gives any maximum of the density on a bond between two like atoms of a non-metal or metalloid to those atoms.", "Electrons between the atoms, as in an electride, count as an atom's unless the density has a maximum there.", "The values leave out spin–orbit coupling."], "structure": {"cell": {"a": 4.26, "c": 10.531}, "sites": [["Sr", "2a", 0, 0, 0], ["Ru", "2c", 0, 0.5, 0.25], ["Ir", "2d", 0, 0.5, 0.75], ["Ge", "4e", 0, 0, 0.3635]], "relaxed_in": "r²SCAN", "starting_structure": "a calculated one from the Alexandria database"}, "values": {"mean_charges_e": {"Sr": 1.41, "Ru": -0.42, "Ir": -0.97, "Ge": -0.01}, "mean_basin_volumes_Å3": {"Sr": 17.7, "Ru": 19.4, "Ir": 22.5, "Ge": 18.0}}, "ground_state": {"method": "r²SCAN", "program": "our DFT code", "energy_above_hull_meV_per_atom": 0, "magnetic_order": "none"}, "run_times": {"this_property": ["Our DFT code, r²SCAN single point with Bader charges (5 atoms, 864 k-points): 27 s on 4 vCPUs (AMD EPYC)."]}}